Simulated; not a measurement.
{"formula": "Hf4GaBi", "space_group": "I422", "property": "plasma frequency and Fermi velocity", "method": {"name": "r²SCAN", "program": "The DFT code and BoltzTraP2 26.3.1", "known_error": "In our tests on 28 metals, its plasma frequencies missed the measured ones by 13% in the median and were mostly too high, most of all in the magnets Fe and FeSn, at 1.7 and 2.6 times the measured."}, "notes": ["BoltzTraP2 interpolated the bands from 163 irreducible k-points. The sums over the Fermi surface are at 300 K, without spin–orbit coupling. The plasma frequency is Drude's, unscreened. All electrons are taken to have one mean free path λ, which isn't calculated. Correlations that make electrons heavier are left out."], "structure": {"cell": {"a": 6.83, "c": 5.484}, "sites": [["Hf", "8j", 0.3499, 0.8499, 0.25], ["Ga", "2a", 0, 0, 0], ["Bi", "2b", 0, 0, 0.5]], "relaxed_in": "r²SCAN", "starting_structure": "a calculated one from the Open Quantum Materials Database"}, "values": {"plasma_frequency_eV": 2.96, "rms_fermi_velocity_1e5_m_per_s": 4.55, "resistivity_times_mean_free_path_1e-16_ohm_m2": 27.6, "lowest_plasma_frequency_eV": 2.57, "highest_plasma_frequency_eV": 3.62, "resistivity_times_mean_free_path_along_best_axis_1e-16_ohm_m2": 18.6, "resistivity_times_mean_free_path_along_worst_axis_1e-16_ohm_m2": 36.4}, "ground_state": {"method": "r²SCAN", "program": "dft", "energy_above_hull_meV_per_atom": 68, "magnetic_order": "none"}, "notes_on_the_results": {"notes": ["The plasma frequency is 2.57 eV in the ab plane and 3.62 along c, with a root mean square of 2.96. On their own k-mesh, these sums have 0.35 states per eV and atom at the Fermi level.", "The resistivity times λ is 36.4 × 10⁻¹⁶ Ω m² in the ab plane and 18.6 along c, with a harmonic mean of 27.6."]}, "run_times": {"this_property": ["r²SCAN single point with band energies, 2 runs (6 atoms, 7×7×7 k-mesh): 21 s (bands at 75 k-points) and 30 s (bands at 163 k-points) on 4 vCPUs (Intel Xeon).", "r²SCAN single point with band energies (6 atoms, 7×7×7 k-mesh, bands at 320 k-points): 19 s on 16 vCPUs (AMD EPYC).", "BoltzTraP2, band interpolation and Boltzmann transport, 2 runs (6 atoms, 5 bands): 4 s (75 irreducible k-points) and 4 s (163 irreducible k-points) on 4 vCPUs (AMD EPYC).", "Together these used 9.0 vCPU-minutes."]}}